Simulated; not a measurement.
{"material": "A free film of polar orthorhombic (Pca2₁) Hf0.5Zr0.5O2 with (111) faces, 3 layers of cations thick, at its crystal's own lattice, with 1 × (OH⁻ added on the polarisation's positive face and H⁺ added on its negative one) in the cell", "series": ["A free film of polar orthorhombic (Pca2₁) Hf0.5Zr0.5O2 with (111) faces, at its crystal's own lattice, with 1 × (OH⁻ added on the polarisation's positive face and H⁺ added on its negative one) in the cell. What changes is the thickness.", "A free film of polar orthorhombic (Pca2₁) Hf0.5Zr0.5O2 with (111) faces, 3 layers of cations thick, at its crystal's own lattice. What changes is what cancels the polarisation's bound charge.", "A free film of a compound in the phase polar orthorhombic (Pca2₁) with (111) faces, 3 layers of cations thick, at its crystal's own lattice, with 1 × (OH⁻ added on the polarisation's positive face and H⁺ added on its negative one) in the cell. What changes is the compound."], "method": "Plane-wave PAW DFT in VASP 6.6.1, with static nuclei and a 600 eV cutoff, on a neutral periodic film of Zr6Hf6O25H2 with 14 Å of vacuum and a dipole correction. It was cut from the crystal's r²SCAN+rVV10 structure (indexed on a cell of 5.248, 5.039 and 5.061 Å at 90.0°, 90.2° and 90.0°), with a face of 7.142 × 7.275 Å at 60.9°. Hf and Zr fill alternate planes, which cross the film. Energies are on a 1×2 k-mesh that is shifted off Γ. Levels are on a 2×2 one with Γ, which can miss a band's edge, and so are HSE06's energies, as differences from r²SCAN+rVV10's. One-shot HSE06 is HSE06's energy and levels on r²SCAN+rVV10's orbitals, without self-consistency. There is no vibrational energy, substrate or electrode. The learned potential PET-MAD, with an electrostatic term of ours, relaxed 792 arrangements of a face on 1 cut of the crystal, with the inside held, and then 47 whole films. It also relaxed 2 starts made from the forms that like films take at another thickness or strain, in a smaller cell or in a like compound, or from its own with Hf and Zr exchanged. With steps from PET-MAD, r²SCAN+rVV10 relaxed 3 structures, and this is the lowest that keeps the phase. The others ended +0.03 and +0.10 eV from it. No larger cell was searched, and no other phase unless this film or a like one fell into it. Every atom was free, with no symmetry. The other functionals' values are single points on that structure and on its crystal's. By our own marks, a film keeps its phase if at most a twentieth of its middle layers' bonds break, as few are new, and as vectors they lie within 0.35 Å of the crystal's on average. A bond that moves by over 1.2 Å counts as broken.", "known_errors": ["We have no measured energy for this sort of ending.", "The crystals' ionisation energies in HSE06, one-shot or self-consistent, against 9 from photoemission on oxides and GaN: 7% off on average (our mark is 10%), and 3 are too large in size; the changes between them are 71% off (mark 50%), and 24 of 27 go the right way. This missed our marks.", "A search with twice the effort, from another seed, found a lower form, by over 0.02 J/m², in 3 of 34 films with an ending or moved ions that keep their phase. The largest gain was 0.09 J/m², or 8% of their mean surface energy.", "The records give the forms so found, but a film with no such start may have missed as much.", "With hydrogen on the faces, the levels depend on which of several nearly tied arrangements is lowest. In 33 of our first 94 watered films with several forms, those within 0.1 eV of each other differed by over 0.5 eV in the vacuum's step, and by up to 1.9 eV, or 30% of an ionisation energy.", "In PBEsol, Quantum ESPRESSO's energies for each area differ from VASP's by 1.1% on average, in 82 of our bare films.", "On average over the 306 of our bare Hf0.5Zr0.5O2 films that had both, one-shot HSE06 differs from self-consistent HSE06 by 0.2% in the energy for each area, +0.05 eV (+0.6%) in the ionisation energy and +0.13 eV (+2.4%) in the gap."], "thickness_at_the_crystal's_density_nm": 0.88, "r²SCAN+rVV10_phase": "Of the 53 bonds that its middle has as cut, it has broken 0, and it has made 0 new. As vectors they lie 0.10 Å from the crystal's. The coordination there is 6.7. So it keeps its phase.", "energies": {"about": "The film's energy over that of its crystal and the gases, for the area of its two faces, so it's their mean. The cell takes up 1 H2O, as free molecules at 0 K.", "surface_energy_J_per_m2": {"r²SCAN+rVV10": 1.225, "r²SCAN": 1.016, "PBEsol": 0.97, "LDA": 1.14, "one-shot HSE06": 0.95, "HSE06": 0.947, "spread_as_percent_of_the_main_value": 23}, "the_compound's_usual_phase": "monoclinic (P2₁/c)", "the_film's_energy_over_that_phase's_crystal_and_the_gases_meV_per_cation": {"r²SCAN+rVV10": 617.0, "r²SCAN": 534.1, "PBEsol": 513.2, "LDA": 581.6, "one-shot HSE06": 514.6, "HSE06": 513.5}, "its_own_crystal's_part_of_that_meV_per_cation": {"r²SCAN+rVV10": 38.7, "r²SCAN": 54.6, "PBEsol": 55.2, "LDA": 43.3, "one-shot HSE06": 66.1, "HSE06": 66.5}, "energy_of_the_change_from_the_bare_film_eV": {"for": "each pair of charges", "r²SCAN+rVV10": -2.086, "r²SCAN": -1.915, "PBEsol": -1.777, "LDA": -2.133, "one-shot HSE06": -1.628, "HSE06": -1.627, "methods_agree_on_the_sign": "yes"}}, "r²SCAN+rVV10_stress": {"about": "The film's stress beyond its crystal's, as the mean of its two faces. It's positive where a face would shrink, and x is along the cell's first axis.", "surface_stress_N_per_m": {"xx": 5.29, "yy": 2.95, "xy": 0.17}}, "r²SCAN+rVV10_polarisation": {"the_crystal's_bound_charge_by_formal_charges": "0.87 e on each face of the cell (31 μC/cm²), positive on the bottom", "opposite_charge_of_the_moved_ions_e": 1, "cations'_mean_shift_against_the_anions_along_x_y_and_the_normal_A": {"in_the_crystal": [0.204, -0.127, -0.16], "in_the_film's_middle": [0.202, -0.129, -0.177]}, "about_that_shift": "The film's is the crystal's, plus the mean change in each middle cation's offset from the centre of the 8 anions that are its nearest in the unstrained crystal. ", "that_shift_in_the_middle_along_the_crystal's_as_percent_of_it": 103}, "levels_eV": {"the_top's_vacuum_over_the_bottom's": {"r²SCAN+rVV10": -0.42, "r²SCAN": -0.42, "PBEsol": -0.41, "LDA": -0.4, "HSE06": -0.46}, "about_the_edges": "Against the vacuum beside each face. The film's own edges are its last filled and first empty levels, wherever in the film they lie. The crystal's edges are those of the bulk, placed by the mean potential at the middle layers' cations, so they leave out surface states and confinement.", "the_film's_own_edges": {"r²SCAN+rVV10": {"top": {"ionisation_energy": 6.15, "electron_affinity": 1.93}, "bottom": {"ionisation_energy": 6.57, "electron_affinity": 2.36}, "gap": 4.21}, "one-shot HSE06": {"top": {"ionisation_energy": 6.91, "electron_affinity": 1.46}, "bottom": {"ionisation_energy": 7.34, "electron_affinity": 1.89}, "gap": 5.45}, "HSE06": {"top": {"ionisation_energy": 6.82, "electron_affinity": 1.49}, "bottom": {"ionisation_energy": 7.28, "electron_affinity": 1.94}, "gap": 5.33}}, "the_crystal's_edges": {"r²SCAN+rVV10": {"top": {"ionisation_energy": 6.56, "electron_affinity": 2.01}, "bottom": {"ionisation_energy": 6.98, "electron_affinity": 2.44}, "gap": 4.55}, "one-shot HSE06": {"top": {"ionisation_energy": 7.31, "electron_affinity": 1.53}, "bottom": {"ionisation_energy": 7.73, "electron_affinity": 1.95}, "gap": 5.78}, "HSE06": {"top": {"ionisation_energy": 7.25, "electron_affinity": 1.56}, "bottom": {"ionisation_energy": 7.7, "electron_affinity": 2.01}, "gap": 5.69}}, "change_in_the_crystal's_ionisation_energy_from_the_bare_film_as_the_faces'_mean": {"r²SCAN+rVV10": -0.6, "one-shot HSE06": -0.6, "HSE06": -0.62, "methods_agree_on_the_sign": "yes"}}, "r²SCAN+rVV10_structure": {"about": "Coordinations are Hoppe's effective ones, with their weighted bond lengths. An anion's charge is Bader's, with its hydrogens'. A face's anions are those down to 1.2 Å under its outer layer of cations.", "space_group_within_0.05_A": "P1", "its_cut_leaves_two_like_faces": false, "the_crystal": {"coordination": 6.8, "bond_A": 2.139, "bader_charge_e": 2.67, "anions": ["4 O on 3 cations at 2.11 Å, -1.33 e", "4 O on 4 cations at 2.18 Å, -1.35 e"]}, "layers_of_cations_from_the_top": {"coordination": [5.9, 6.7, 6.0], "bond_A": [2.12, 2.139, 2.141], "bader_charge_e": [2.65, 2.67, 2.65]}, "spacings_between_them_A": [2.933, 2.966], "their_changes_from_the_crystal's_percent": [-0.6, 0.6], "each_face's_anions_and_any_foreign_ones_inside": {"top": ["1 O on 2 cations at 2.00 Å, -1.27 e", "4 O on 3 cations at 2.15 Å, -1.34 e", "2 O on 4 cations at 2.18 Å, -1.33 e", "1 OH on 2 cations at 2.20 Å, -0.71 e"], "bottom": ["1 O on 2 cations at 2.02 Å, -1.28 e", "4 O on 3 cations at 2.17 Å, -1.33 e", "2 O on 4 cations at 2.19 Å, -1.35 e", "1 OH on 2 cations at 2.26 Å, -0.69 e"]}, "cell_A": [[7.142, 0.0, 0.0], [3.541, 6.355, 0.0], [0.0, 0.0, 24.0]], "fractional_positions": {"H": "0.6118 0.6783 0.7075; 0.3895 0.8414 0.2925", "O": "0.5687 0.6327 0.6748; 0.0602 0.3403 0.6591; 0.6344 0.2287 0.6508; 0.1202 0.7011 0.6483; 0.4622 0.0118 0.6308; 0.9966 0.0520 0.5980; 0.4568 0.5481 0.5840; 0.8253 0.6429 0.5803; 0.2548 0.3206 0.5486; 0.7197 0.0237 0.5368; 0.3162 0.9099 0.5326; 0.8009 0.3590 0.5259; 0.1202 0.7083 0.5092; 0.6574 0.7279 0.4721; 0.1174 0.2277 0.4615; 0.4977 0.3203 0.4557; 0.8965 0.0072 0.4279; 0.3478 0.7349 0.4215; 0.9834 0.5903 0.4088; 0.4530 0.0470 0.4031; 0.7656 0.4076 0.3759; 0.3205 0.3985 0.3452; 0.7780 0.9006 0.3383; 0.0861 0.0542 0.3365; 0.4486 0.7223 0.3173", "Hf": "0.3087 0.3641 0.6277; 0.3111 0.8374 0.6186; 0.9910 0.0389 0.5038; 0.9725 0.5333 0.5008; 0.6485 0.7303 0.3811; 0.6396 0.2023 0.3762", "Zr": "0.7999 0.3836 0.6184; 0.7974 0.9127 0.6172; 0.4667 0.5786 0.4968; 0.4574 0.0712 0.4918; 0.1271 0.2732 0.3766; 0.1296 0.7704 0.3648"}}, "run_times": ["a crystal's r²SCAN+rVV10 relaxation in VASP, with steps from PET-MAD, 2 runs (12 atoms): 255 to 281 s each on 16 vCPUs (AMD EPYC, Intel Xeon).", "a search of the faces with the learned potential PET-MAD, 5 runs (36 to 39 atoms): 219 to 499 s each on 16 vCPUs (AMD EPYC, Intel Xeon).", "a film's r²SCAN+rVV10 relaxation in VASP, with steps from PET-MAD, 6 runs (36 to 39 atoms): 405 to 869 s each on 16 vCPUs (AMD EPYC, Intel Xeon).", "relaxations with the learned potential PET-MAD, 3 runs (36 to 39 atoms): 25 to 54 s each on 8 vCPUs (AMD EPYC, Intel Xeon).", "a film's single points in VASP, in r²SCAN+rVV10, r²SCAN, PBEsol and the LDA, with Bader's charges by critic2, 2 runs (36 to 39 atoms): 373 to 494 s each on 16 vCPUs (AMD EPYC, Intel Xeon).", "a film's one-shot HSE06 single point in VASP, after one in r²SCAN+rVV10, 2 runs (36 to 39 atoms): 565 to 631 s each on 16 vCPUs (AMD EPYC).", "a film's HSE06 single point in VASP, after one in r²SCAN+rVV10, 2 runs (36 to 39 atoms): 2,118 to 2,191 s each on 32 vCPUs (AMD EPYC, Intel Xeon).", "a crystal's single points in VASP, in r²SCAN+rVV10, r²SCAN, PBEsol and the LDA, with Bader's charges by critic2 (12 atoms): 248 s on 8 vCPUs (AMD EPYC).", "a crystal's one-shot HSE06 single point in VASP, after one in r²SCAN+rVV10, 3 runs (12 atoms): 174 to 248 s each on 8 vCPUs (AMD EPYC).", "a crystal's HSE06 single point in VASP, after one in r²SCAN+rVV10, 3 runs (12 atoms): 929 to 1,592 s each on 32 vCPUs (AMD EPYC).", "a crystal's single points in VASP, in r²SCAN+rVV10, r²SCAN, PBEsol and the LDA, with Bader's charges by critic2, 2 runs (12 atoms): 169 to 322 s each on 16 vCPUs (AMD EPYC).", "a molecule's r²SCAN+rVV10 relaxation in VASP, and its single points in the other functionals (3 atoms): 457 s on 16 vCPUs (AMD EPYC)."]}